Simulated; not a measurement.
{"formula": "C10H8F2O2", "space_group": "P-1", "property": "relaxed structure and formation energy", "method": {"name": "r²SCAN+rVV10", "program": "dft", "known_error": "On molecular and organic crystals with hydrogen in our tests, none with a Hubbard U, it put 14 formation energies 0.1 eV per atom below their measured enthalpies, and made volumes 5% too small, on average. Its competing phases and elements may have used any of our builds. Put on one zero, their energies agreed within 0.13 meV per atom in nine of ten, but about one magnetic run in fifty ended in another state."}, "notes": ["The hull is built from a list of measured and predicted phases of these elements, in the same method. Most of those were relaxed by a learned potential and then loosely by DFT, which in a few left the potential's cell as it was.", "The formation energy leaves out zero-point energy, which matters with so much hydrogen.", "The cohesive energy is relative to free atoms, and not to free molecules.", "An organic compound can lie far above the hull and still keep, since its bonds change only over high barriers.", "The groups are judged by their atoms' distances, and leave out bonds to metals.", "A label such as C1 counts that element's sites, in the structure's order.", "The formation energy is relative to graphite, H₂ molecules, O₂ molecules and F₂ molecules.", "Our list of phases has no other structure of this formula, so none was compared.", "In a crystal of molecules, the gap in r²SCAN+rVV10 was typically 35 to 45% narrower than by G₀W₀ in our tests."], "values": {"formation_energy_eV_per_atom": -0.144, "energy_above_hull_meV_per_atom": 505, "cohesive_energy_eV_per_atom": 4.84, "band_gap_eV": 4.85, "gap_is_direct": false, "least_direct_gap_eV": 4.88, "density_g_per_cm3": 1.72, "volume_Å3_per_atom": 8.7, "magnetic_order": "none", "covalent_groups_of_non_metals_per_formula_unit": {"C10H8F2O2": 1}, "dimensions_of_bonding": 0, "is_polar": false, "nearest_neighbours_Å": {"C–H": 1.08, "C–O": 1.22, "C–F": 1.36, "C–C": 1.47}, "neighbours": {"C1, C3, C7, C8 and C9": "1 H at 1.08 to 1.09 Å and 3 C at 1.55 to 1.58 Å", "C2": "4 C at 1.47 to 1.58 Å", "C4 and C6": "1 F at 1.36 Å and 3 C at 1.55 to 1.56 Å", "C5": "2 O at 1.22 and 1.34 Å and 1 C at 1.47 Å", "C10": "3 H at 1.09 Å and 1 O at 1.44 Å", "H1, H2, H3, H4, H5, H6, H7 and H8": "1 C at 1.08 to 1.09 Å", "O1": "1 C at 1.22 Å", "O2": "2 C at 1.34 and 1.44 Å (116° apart)", "F1 and F2": "1 C at 1.36 Å"}, "lowest_mixture_of_other_formulas": [{"formula": "(H3O)F", "space_group": "Pnma", "share_of_atoms": 0.455, "formation_energy_eV_per_atom": -1.363, "structure_is_from": "the Materials Project"}, {"formula": "C", "share_of_atoms": 0.432}, {"formula": "CH4", "space_group": "I-43m", "share_of_atoms": 0.114, "formation_energy_eV_per_atom": -0.258, "structure_is_from": "the Materials Project"}], "energy_above_that_mixture_meV_per_atom": 505}, "measured": ["Measured at 218 K: a = 6.056 Å, b = 6.575 Å, c = 10.593 Å, α = 91.74°, β = 101.80° and γ = 91.69° (Journal of the American Chemical Society, 1998; COD 4116727). The relaxed volume is 7.2% smaller. In the measured cell, the relaxed fractional coordinates put every atom but H within 0.22 Å of its measured place, and every H within 0.45 Å. A measured place of H is often rough, above all where it was found with X-rays, which hardly see H and put it too near the atom that it is bonded to.", "Measured: volume 9.37 Å³/atom (218 K, diffraction)."], "structure": {"cell": {"a": 5.961, "b": 6.273, "c": 10.493, "alpha": 93.58, "beta": 101.73, "gamma": 92.96}, "sites": [["C", "2i", 0.0369, 0.4262, 0.287], ["C", "2i", 0.0241, 0.2336, 0.1802], ["C", "2i", 0.0595, 0.9227, 0.7254], ["C", "2i", 0.0427, 0.7325, 0.621], ["C", "2i", 0.0862, 0.7522, 0.9577], ["C", "2i", 0.2131, 0.2236, 0.4352], ["C", "2i", 0.1975, 0.0334, 0.3308], ["C", "2i", 0.2939, 0.3826, 0.3429], ["C", "2i", 0.2791, 0.1918, 0.2368], ["C", "2i", 0.4372, 0.6902, 0.0961], ["H", "2i", 0.0282, 0.4183, 0.7335], ["H", "2i", 0.2003, 0.0435, 0.7544], ["H", "2i", 0.2594, 0.8766, 0.3504], ["H", "2i", 0.4331, 0.5054, 0.3706], ["H", "2i", 0.4078, 0.1635, 0.1786], ["H", "2i", 0.3812, 0.53, 0.1165], ["H", "2i", 0.3832, 0.3032, 0.9109], ["H", "2i", 0.4072, 0.8061, 0.1713], ["O", "2i", 0.0111, 0.2522, 0.9512], ["O", "2i", 0.3132, 0.7384, 0.9697], ["F", "2i", 0.2034, 0.6933, 0.5482], ["F", "2i", 0.3073, 0.2146, 0.5645]], "relaxed_in": "r²SCAN+rVV10", "before_relaxation": {"source": "a measured one from the Crystallography Open Database", "space_group": "P-1", "cell": {"a": 6.056, "b": 6.575, "c": 10.593, "alpha": 91.74, "beta": 101.8, "gamma": 91.69}, "sites": [["C", "2i", 0.0219, 0.4216, 0.2863], ["C", "2i", 0.026, 0.2431, 0.184], ["C", "2i", 0.038, 0.9138, 0.7198], ["C", "2i", 0.0388, 0.7367, 0.6197], ["C", "2i", 0.0874, 0.7497, 0.9534], ["C", "2i", 0.2161, 0.2358, 0.4364], ["C", "2i", 0.2199, 0.0592, 0.3366], ["C", "2i", 0.2793, 0.3941, 0.3424], ["C", "2i", 0.2824, 0.217, 0.2403], ["C", "2i", 0.4431, 0.7206, 0.0922], ["H", "2i", 0.057, 0.454, 0.737], ["H", "2i", 0.162, 0.021, 0.746], ["H", "2i", 0.286, 0.933, 0.356], ["H", "2i", 0.387, 0.501, 0.367], ["H", "2i", 0.393, 0.196, 0.189], ["H", "2i", 0.397, 0.597, 0.122], ["H", "2i", 0.4, 0.278, 0.917], ["H", "2i", 0.419, 0.814, 0.151], ["O", "2i", 0.0048, 0.2488, 0.9554], ["O", "2i", 0.3104, 0.7394, 0.9643], ["F", "2i", 0.1993, 0.7116, 0.5479], ["F", "2i", 0.3103, 0.2312, 0.5651]]}}, "notes_on_the_results": {"notes": ["DFT reaches this structure both by itself and after a learned potential has taken the relaxation's first steps. No distortion of lower symmetry was looked for, except any that an order of spins or orbitals brings, so the crystal may be unstable against one.", "Its volume ends 7% smaller than in the measured structure from which it began. The calculation leaves out thermal and zero-point expansion.", "The strongest bonds, judged by their lengths, form separate C₁₀H₈O₂F₂ groups, and the shortest contact between those is H–H at 2.24 Å. Between atoms other than H it is C–F at 2.96 Å.", "No moments survive from a start with parallel spins.", "The band gap is indirect, from the zone-boundary point k = (0.5, 0, 0) to a point near k = (0.21, 0.09, −0.41). The least direct gap lies at a point near k = (0.31, 0.1, −0.6). Here k is in the reciprocal axes of the conventional cell."]}, "run_times": {"relaxation_and_ground_state": ["The learned potential PET-MAD, first guess at the structure, which DFT may not use (44 atoms): 42 s on 4 vCPUs (AMD EPYC).", "r²SCAN+rVV10 single point, 2 runs (44 atoms, 24 k-points, spin-polarised): 11 to 12 s each on 16 vCPUs (AMD EPYC).", "r²SCAN+rVV10 relaxation, 4 runs (44 atoms): from 15 s (24 k-points, 7 steps) to 26 s (18 k-points, 15 steps) on 16 vCPUs (AMD EPYC), summing to 80 s.", "r²SCAN+rVV10 single point with band energies, 3 runs (44 atoms, 30 k-points): from 8 s (bands at 15 k-points) to 17 s (bands at 109 k-points) on 16 vCPUs (AMD EPYC), summing to 35 s.", "Together these used 40 vCPU-minutes."]}}